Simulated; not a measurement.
{"formula": "HgCd2S3", "space_group": "Cmc2_1", "property": "point defect", "of": {"defect": "Hg on Cd's site"}, "method": {"name": "DD-RSH-CAM supercell at one k-point, with the atoms held where r²SCAN+rVV10 left them after a search in PBEsol, and corrected for its size", "program": "VASP 6.6.1, with our DFT code for the band gap and the permittivities, and pydefect 0.10.1 for the correction"}, "notes": ["Charges from +2 to −2 were calculated, in a supercell of 48 atoms whose images lie 9.9 Å apart. There, at one mean-value k-point, away from Γ, VASP relaxed 17 defect structures with PBEsol, and then, with r²SCAN+rVV10, the best at each charge that the defect held. A relaxation stops, often at its first step in the second functional, once it is predicted to gain under 4 meV more in the first or 8 meV in the second, and that gain is counted. One that runs out of steps may have up to 50 meV left. The size correction (after Kumagai and Oba) uses a static permittivity of 11.0 to 12.2 by axis.", "An electron that might trap itself beside it wasn't sought. This Hg has no valence electron left to give once the defect's charge is 0, so at +2 the further holes are on the host's atoms. Only the nearest neighbours are listed, so longer bonds may be left out.", "The remaining notes are on the crystal's structure and ground state.", "Without spin–orbit coupling, a narrow gap in r²SCAN+rVV10 of a compound of Sb, Te, Hg or Tl can be too wide as well as too narrow."], "caution": "Some of these results are doubtful; see the notes after them.", "structure": {"cell": {"a": 12.447, "b": 7.189, "c": 6.767}, "sites": [["Hg", "4a", 0, 0.1678, 0], ["Cd", "8b", 0.1669, 0.3331, 0.4997], ["S", "4a", 0, 0.1683, 0.6216], ["S", "8b", 0.1679, 0.3351, 0.125]], "relaxed_in": "r²SCAN+rVV10", "starting_structure": "a calculated one from the Alexandria database"}, "values": {"host_band_gap_eV": 2.06, "stable_charges": [2, 0], "further_charges_may_be_stable": true, "transition_levels": [{"charges": "+2/0", "above_valence_band_eV": 0.21, "below_conduction_band_eV": 1.85}]}, "ground_state": {"method": "r²SCAN+rVV10", "program": "our DFT code", "energy_above_hull_meV_per_atom": 17, "magnetic_order": "none"}, "notes_on_the_results": {"notes": ["VASP then ran DD-RSH-CAM on two of the defect's structures and on the perfect cell, with the atoms held. Those are the states that were stable in r²SCAN or might become so, and the hybrid hasn't tested any other charge. The valence-band top is the perfect cell's highest level, moved by r²SCAN's step from its k-point to the true top, and the gap of 2.1 eV is DD-RSH-CAM's by our DFT code. These values leave out spin–orbit coupling, which narrows the ground state's gap by 0.02 eV. DD-RSH-CAM's share of exact exchange falls from 100% at short range to 16% at long range, which is the inverse of the crystal's electronic permittivity, and is half way between at 0.4 Å.", "As the Fermi level rises through the gap, the defect's charge goes from +2 to 0. (+2/0) lies 0.21 eV above the valence-band top and 1.85 eV below the conduction-band bottom. It takes more than one electron at once, and there the charge +1 lies at most 0.21 eV higher (which is what a free hole adds to the charge of 0), so the size of any negative U isn't known. No negative state was found to be stable in the gap.", "Counting from the valence-band top, the study from r²SCAN+rVV10's energies, in HSE06's gap of 1.6 eV, has no level in the gap.", "At a charge of 0, it has 4 S at 2.55 Å, where Cd had 4 S at 2.53 Å. At a charge of +2, it has 4 S at 2.37 to 2.85 Å, where Cd had 4 S at 2.53 Å, and lies 1.0 Å off the site, and 2 S atoms have moved 1.0 Å off their sites, and two S have formed a bond of 2.11 Å.", "That near the valence-band top, and at so high a charge, (+2/0) may not lie in the gap at all, given the error of the correction for the cell's size."], "on_the_method": {"known_error": "This sort of defect wasn't checked systematically, but donors' levels deeper than 0.1 eV were 0.4 eV from measured ones on average, and anion vacancies' 0.2 eV."}}, "run_times": {"this_property": ["Our DFT code, r²SCAN DFPT permittivity and Born charges with their ground state (12 atoms, 96 k-points, 336-point k-mesh for the density and further k-points of its own for the field's response): 2.5 min on 16 vCPUs (AMD EPYC).", "Our DFT code, RPA@r²SCAN dielectric matrix at one q-point with its ground state (12 atoms, 4 k-points, 1,263 empty bands, 150 eV screening cutoff): 70 s on 16 vCPUs (Intel Xeon).", "Our DFT code, DD-RSH-CAM single point (12 atoms, 64 k-points): 2.5 min on 16 vCPUs (Intel Xeon).", "Our DFT code, r²SCAN single point, 2 runs (12 atoms): 9 s (36 k-points) and 24 s (128 k-points) on 4 vCPUs (AMD EPYC).", "Our DFT code, r²SCAN single point with band energies, 2 runs (12 atoms, 36 k-points): 11 s (bands at 4 k-points) and 29 s (bands at 55 k-points) on 4 vCPUs (AMD EPYC).", "Our DFT code, HSE06 single point (12 atoms, 64 k-points): 2.5 min on 16 vCPUs (Intel Xeon).", "Our DFT code, r²SCAN single point with band energies (12 atoms, 64 k-points, bands at 4 k-points): 25 s on 4 vCPUs (Intel Xeon).", "Our DFT code, r²SCAN DFPT Γ-point phonons, permittivity and Born charges with their ground state (12 atoms, 96 k-points, 336-point k-mesh for the density and further k-points of its own for the field's response): 4.8 min on 16 vCPUs (Intel Xeon).", "pydefect, finite-size charge corrections, 15 runs: 2 to 3 s each on 4 vCPUs, summing to 33 s.", "Its runs, timed or not, include those on the perfect crystal, and the semilocal search for the defect's structures."]}}